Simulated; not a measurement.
{"formula": "Rb2KMnCl6", "space_group": "P2_1/c", "property": "Bader charges", "method": {"name": "r²SCAN+U+rVV10 (U = 1.7 eV on Mn), with Bader's analysis of the density", "program": "our DFT code", "known_error": "In our tests on over 100 crystals, our DFT code's and VASP's mean charges of an element differed by 0.01 e in the median, and by about 0.3 e at most, in perchlorates, where our DFT code's match a calculation with all the electrons."}, "notes": ["Sites are numbered by element in the order of the structure's list, and are given only where an element's atoms differ by 0.05 e or more.", "A Bader charge is not an oxidation state: in a salt it's usually smaller, and in an alloy it also counts how the atoms share the space.", "Our own script averages the atoms' charges, and gives any maximum of the density on a bond between two like atoms of a non-metal or metalloid to those atoms.", "The remaining notes are on the crystal's structure and ground state.", "In our tests on five chlorides and bromides, the gap in r²SCAN with a U was up to 1.5 eV too narrow.", "r²SCAN+U+rVV10 can choose the wrong magnetic order, or give one to a crystal that really has none."], "caution": "The crystal's structure or ground state is in some doubt; see the notes after the results.", "values": {"mean_charges_e": {"Rb": 0.87, "K": 0.85, "Mn": 1.64, "Cl": -0.71}, "charges_of_unlike_sites_e": {"Cl1": -0.65, "Cl2": -0.67, "Cl3": -0.79}, "mean_basin_volumes_Å3": {"Rb": 28.3, "K": 20.0, "Mn": 9.5, "Cl": 33.5}}, "structure": {"cell": {"a": 7.214, "b": 7.777, "c": 12.622, "beta": 124.91}, "sites": [["Rb", "4e", 0.2794, 0.07, 0.755], ["K", "2a", 0, 0, 0], ["Mn", "2d", 0.5, 0, 0.5], ["Cl", "4e", 0.2089, 0.0165, 0.2834], ["Cl", "4e", 0.2652, 0.6652, 0.0345], ["Cl", "4e", 0.3659, 0.222, 0.0443]], "relaxed_in": "r²SCAN+U+rVV10 (U = 1.7 eV on Mn)", "starting_structure": "a calculated one from the Alexandria database"}, "ground_state": {"method": "r²SCAN+U+rVV10", "program": "our DFT code", "energy_above_hull_meV_per_atom": 34, "magnetic_order": "ferromagnetic", "kind_of_order_is_decided_in_this_method": false}, "notes_on_the_results": {"notes": ["The remaining notes are on the crystal's structure and ground state.", "The magnetic order is undecided, since the lowest states are too close to rank with confidence. The spins lie 7.2 Å or more apart and hardly couple, so they would be paramagnetic at all but the lowest temperatures."]}, "run_times": {"this_property": ["Our DFT code, r²SCAN+U+rVV10 single point with Bader charges (20 atoms, 72 k-points, spin-polarised): 77 s on 16 vCPUs (Intel Xeon)."]}}